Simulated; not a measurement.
{"formula": "CeRh2Ge2", "space_group": "I4/mmm", "property": "surface energy and work function", "of": {"face": "(1 0 3)", "termination": "Rh, with Ge at 0.34 Å beneath it as cut"}, "method": {"name": "r²SCAN on a slab", "program": "dft", "known_error": "In our r²SCAN tests on four faces of Fe and Ni, work functions were 0.25 to 1.0 eV too low, and Fe's mean surface energy matched measurement; other magnets' are untested."}, "notes": ["The slab was started in the crystal's magnetic order, and no other was tried at the face.", "Its f electrons can settle in other orbitals than the crystal's, which isn't checked directly. In our tests that moved a metal's surface energy by about 0.1 J/m², and made an oxide's far too high.", "The surface stress is rough: in our test on one face of a metal, it went from 0.8 to 1.9 N/m with the mesh and the thickness.", "The moments are sizes, for each element's outermost atoms, however deep those lie. Each is within a sphere whose radius is about 0.4 of its atom's shortest bond, so a change in that bond at the face changes the value by that alone.", "The slab is bare and stoichiometric. A learned potential (PET-OMat) chose its cut and starting positions, from which r²SCAN relaxed it. A reconstruction may have been missed, and no other thickness was tried.", "The remaining notes are on the crystal's structure and ground state.", "r²SCAN leaves the 4f electron of trivalent Ce at the Fermi level, which can make an insulator a metal. A partly filled 4f shell has several states in r²SCAN, and a calculation can end in one that is up to 0.1 eV per atom above the lowest.", "r²SCAN can give a metal moments that are too large, or that the real one lacks, and can choose the wrong order."], "caution": "Some of these results are doubtful; see the notes after them.", "structure": {"cell": {"a": 4.169, "c": 10.473}, "sites": [["Ce", "2a", 0, 0, 0], ["Rh", "4d", 0, 0.5, 0.25], ["Ge", "4e", 0, 0, 0.3745]], "relaxed_in": "r²SCAN", "starting_structure": "a calculated one from the Materials Project", "slab": {"atoms": 20, "thickness_A": 10.7, "surface_cell": {"a": 4.17, "b": 8.42, "gamma": 104.3}}}, "values": {"surface_energy_J_per_m2": 1.17, "work_function_eV": 3.98, "tensile_surface_stress_averaged_over_directions_N_per_m": -1.0, "outer_atoms_move_out_from_slab_middle_A": {"Rh": -0.57}, "moment_within_spheres_of_topmost_atoms_μB": {"Ce": 0.97}, "their_moment_within_spheres_in_the_crystal_μB": {"Ce": 0.88}}, "ground_state": {"method": "r²SCAN", "program": "dft", "energy_above_hull_meV_per_atom": 0, "magnetic_order": "ferromagnetic", "kind_of_order_is_decided_in_this_method": false}, "notes_on_the_results": {"notes": ["Those differ slightly, which adds to the error of any difference between the runs, and can by itself fail a check.", "The cut breaks 17.6 Ce–Rh (3.35 Å), 11.8 Ce–Ge (3.23 Å), 5.9 Rh–Ge (2.46 Å), 5.9 Rh–Rh (2.95 Å) and 2.9 Ge–Ge (2.63 Å) bonds per nm², for the two new faces together.", "The remaining notes are on the crystal's structure and ground state.", "Learned potentials relaxed some other structures of this formula and put them higher, and DFT didn't calculate them, so one may still be lower.", "The magnetic order is undecided, since the runs disagree on how the lowest states rank.", "The magnetic order is in doubt, since the runs that ranked the orders may have filled the orbitals differently."]}, "run_times": {"this_property": ["The learned potential PET-OMat, first guess at the structure, which DFT may not use (5 atoms): 8 s on 4 vCPUs (AMD EPYC).", "The learned potential PET-OMat, screening and relaxations of candidate slabs, 3 runs (at most 96 atoms): from 34 s (1 face) to 3.0 min (13 faces) on 16 vCPUs, summing to 4.2 min.", "r²SCAN relaxation in a fixed cell, 3 runs (spin-polarised, cell with vacuum): from 87 s (10 atoms, 81 k-points, 4 steps) to 33 min (30 atoms, 36 k-points, 10 steps) on 16 vCPUs (AMD EPYC), summing to 39 min.", "r²SCAN relaxation in a fixed cell (15 atoms, 81 k-points, spin-polarised, cell with vacuum, 4 steps): 11 min on 32 vCPUs (AMD EPYC).", "r²SCAN single point (10 atoms, 169 k-points, spin-polarised, cell with vacuum): 7.6 min on 4 vCPUs (AMD EPYC).", "r²SCAN single point, 2 runs (spin-polarised, cell with vacuum): 3.9 min (20 atoms, 100 k-points) and 23 min (30 atoms, 65 k-points) on 16 vCPUs (AMD EPYC).", "r²SCAN single point (15 atoms, 169 k-points, spin-polarised, cell with vacuum): 13 min on 32 vCPUs (AMD EPYC).", "r²SCAN single point (5 atoms, 13×13×13 k-mesh, spin-polarised): 31 s on 4 vCPUs (AMD EPYC).", "r²SCAN single point, 5 runs (spin-polarised): from 39 s (5 atoms, 2,873 k-points) to 90 s (20 atoms, 91 k-points, cell with vacuum) on 16 vCPUs (AMD EPYC), summing to 5.0 min.", "r²SCAN relaxation in a fixed cell, with its SCF unconverged (15 atoms, 81 k-points, spin-polarised, cell with vacuum): 5.0 min on 16 vCPUs (AMD EPYC).", "r²SCAN single point, with its SCF unconverged (15 atoms, 169 k-points, spin-polarised, cell with vacuum): 7.1 min on 16 vCPUs (AMD EPYC).", "r²SCAN relaxation in a fixed cell (20 atoms, 45 k-points, spin-polarised, cell with vacuum, 8 steps): 1.8 min on 16 vCPUs (AMD EPYC).", "Together these used 37 vCPU-hours.", "These runs were for 5 cuts of its faces together."]}}